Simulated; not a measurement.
{"material": "amorphous Si₆₄C₁₉H₁₀N₇ at 2.044 g/cm³", "family": "covalent amorphous films", "design": {"base": "Si", "second": "H", "second_percent": 10, "third": "N", "third_percent": 7, "fourth": "C", "fourth_percent": 19, "packing": 84}, "nominal_atomic_percent": {"C": 19.0, "H": 10.0, "N": 7.0, "Si": 64.0}, "method": "One cell of this glass, which learned potentials quenched from the melt and DFT then relaxed. One cell's values scatter about the glass's. Springs hindered gas molecules from forming while it was hot, and where there is Si they also hinder any O from bonding to C or H. The density is an input. So fast a quench leaves far more dangling bonds than a real film has, and the composition may really crystallise or unmix. VASP then calculated the cells in r²SCAN+rVV10 at one k-point, without spin. A cell counts as relaxed if no force is over 0.15 eV/Å. A learned potential proposes how the ions follow a strain or a field, and directions in which it slides are pinned. That can leave one cell's modulus a fifth too high. The moduli are Voigt's averages, an upper bound. Neighbours are counted within 0.4 Å of the sum of their covalent radii but not across four-membered rings, and their means are over the atoms other than hydrogen. The mean bond length averages each kind of bond's median, and leaves out bonds to hydrogen. The formation energy is from the elements' crystals and molecules, whose runs had their own cutoff and k-meshes, with no correction. The electrons' responses are plain r²SCAN's. The spectrum is of independent electrons on a finer mesh, with the empty bands raised by HSE06's shift. The index is at 633 nm, from ε∞ in a finite field, with that spectrum's dispersion. A defect's absorption can pull a cell's index below √ε∞.", "check_against_measurements": {"summary": "Against measurements on deposited films, at their measured densities, this method's mean error, and its root-mean-square error in a change, were: Young's modulus 15% high and 31% (9 cases, and 4 with no value); index 31% high and 76% (10 cases, and 7 with no value); dielectric constant κ 4% low and 23% (13 cases, and 1 with no value). Over amorphous materials of all sorts, they were 1% high and 2% for 50 bond lengths, and 1% high and 13% for 53 coordination numbers. The index did no better than predicting no change. No formation energy or thermal conductivity was compared.", "properties": {"Young's modulus": {"bar": "missed, with an error in a change of 31%, against a bar of 22% and 143% for predicting no change", "least_change_taken_as_resolved": "37%"}, "dielectric constant κ": {"bar": "missed, with an error in a change of 23%, against a bar of 15% and 40% for predicting no change", "least_change_taken_as_resolved": "27%"}, "mean bond length": {"bar": "missed, with an error in a change of 2.7% among films, against a bar of 2% and 22% for predicting no change", "least_change_taken_as_resolved": "4%"}, "mean coordination number": {"bar": "missed, with an error in a change of 13% (15% among films), against a bar of 10% and 69% for predicting no change", "least_change_taken_as_resolved": "17%"}}, "failed": {"refractive index": "an error in a change of 76%, against a bar of 3.5% and 18% for predicting no change"}}, "atoms_in_the_cell": {"C": 20, "H": 11, "N": 7, "Si": 68}, "density_g_per_cm3": 2.044, "youngs_modulus_gpa": 93.467, "mean_coordination": 3.842, "mean_bond_length_angstrom": 2.117, "formation_energy_ev_per_atom": 0.128, "pressure_gpa": -4.9, "static_dielectric_constant": 12.857, "refractive_index": 3.276, "bulk_modulus_gpa": 45.303, "shear_modulus_gpa": 40.422, "electronic_dielectric_constant": 9.856, "hse06_gap_between_levels_at_gamma_ev": 0.82, "failures": [], "structure_from_the_learned_potential": {"cubic_cell_side_angstrom": 12.243, "positions_angstrom": {"C": [[4.781, 9.656, 1.558], [11.837, 9.218, 10.791], [11.437, 7.192, 1.479], [6.413, 9.597, 8.873], [12.066, 9.793, 2.654], [9.665, 8.525, 3.983], [2.803, 7.172, 5.874], [6.592, 8.169, 11.713], [7.305, 10.427, 3.25], [4.04, 11.401, 9.225], [1.192, 9.67, 5.588], [5.811, 11.459, 6.306], [2.47, 8.278, 2.973], [1.771, 5.565, 1.44], [5.141, 8.657, 4.533], [6.809, 7.41, 2.365], [9.045, 9.714, 10.509], [9.067, 8.989, 1.164], [4.253, 5.762, 3.583], [7.707, 9.028, 6.105]], "H": [[2.647, 6.882, 8.647], [5.734, 3.532, 2.613], [5.622, 12.24, 2.044], [11.398, 2.997, 3.529], [1.184, 4.483, 4.401], [2.491, 1.441, 3.631], [6.863, 1.235, 7.862], [0.568, 12.041, 4.237], [3.499, 10.7, 3.672], [7.819, 7.292, 8.221], [8.054, 0.804, 5.803]], "N": [[5.523, 7.416, 7.077], [3.858, 9.593, 7.068], [4.218, 6.889, 0.863], [7.055, 10.984, 0.266], [7.996, 0.014, 10.249], [0.144, 7.215, 4.362], [8.441, 11.354, 7.767]], "Si": [[6.866, 0.237, 11.557], [11.727, 4.914, 11.216], [0.055, 10.647, 4.356], [7.91, 9.486, 12.011], [7.816, 5.974, 1.561], [10.03, 10.44, 4.682], [9.64, 0.503, 10.741], [2.626, 10.62, 6.363], [6.912, 8.303, 7.612], [7.277, 6.324, 11.419], [9.581, 1.984, 0.306], [3.985, 9.365, 3.227], [7.313, 0.183, 6.926], [9.702, 6.366, 10.931], [7.973, 10.744, 9.34], [3.112, 6.644, 2.258], [4.31, 8.219, 6.155], [0.991, 9.946, 9.616], [0.564, 4.908, 7.157], [10.572, 10.612, 11.337], [1.669, 8.054, 4.672], [10.879, 4.375, 3.284], [1.022, 0.171, 9.446], [10.28, 8.386, 9.901], [2.839, 0.026, 7.997], [2.944, 4.091, 1.029], [3.395, 9.898, 10.35], [4.587, 0.419, 10.562], [6.169, 10.885, 1.793], [2.091, 3.884, 5.607], [8.155, 8.765, 2.759], [5.833, 6.914, 3.869], [12.057, 5.6, 4.934], [8.391, 1.805, 2.354], [8.841, 11.655, 3.043], [2.55, 1.704, 10.465], [11.444, 1.642, 9.62], [3.641, 5.583, 5.381], [3.277, 10.369, 0.527], [3.416, 0.477, 0.428], [5.56, 8.011, 1.023], [1.792, 2.18, 0.36], [4.143, 0.199, 5.893], [8.487, 4.268, 3.215], [5.46, 6.017, 9.856], [7.193, 2.358, 0.382], [1.766, 6.942, 7.441], [5.613, 5.678, 6.983], [0.305, 8.134, 0.061], [12.142, 5.457, 1.523], [5.088, 10.543, 7.914], [11.767, 2.577, 11.833], [0.505, 8.953, 7.341], [10.362, 10.393, 1.514], [6.484, 9.966, 4.987], [3.906, 5.748, 11.746], [0.233, 3.712, 9.236], [9.096, 10.129, 6.742], [1.542, 6.185, 11.801], [1.431, 9.314, 1.702], [3.416, 2.182, 4.542], [7.486, 5.685, 5.172], [5.49, 8.467, 10.165], [11.355, 8.082, 3.155], [10.466, 8.407, 7.486], [9.697, 7.23, 0.845], [4.346, 3.926, 2.976], [8.936, 7.688, 5.527]]}}, "structure_relaxed_by_dft": {"cubic_cell_side_angstrom": 12.243, "positions_angstrom": {"C": [[4.783, 9.644, 1.545], [11.833, 9.196, 10.781], [11.445, 7.21, 1.46], [6.416, 9.604, 8.878], [12.067, 9.814, 2.646], [9.661, 8.524, 3.985], [2.799, 7.176, 5.877], [6.59, 8.136, 11.702], [7.299, 10.408, 3.253], [4.039, 11.398, 9.236], [1.196, 9.678, 5.595], [5.814, 11.453, 6.295], [2.47, 8.289, 2.963], [1.779, 5.567, 1.435], [5.128, 8.655, 4.536], [6.808, 7.409, 2.368], [9.037, 9.69, 10.49], [9.057, 8.99, 1.154], [4.251, 5.772, 3.581], [7.692, 9.021, 6.115]], "H": [[2.637, 6.88, 8.668], [5.756, 3.563, 2.584], [5.625, 12.218, 2.074], [11.407, 3.019, 3.545], [1.239, 4.446, 4.339], [2.474, 1.48, 3.576], [6.837, 1.23, 7.869], [0.524, 12.062, 4.275], [3.513, 10.724, 3.643], [7.835, 7.3, 8.242], [8.072, 0.818, 5.811]], "N": [[5.502, 7.41, 7.095], [3.856, 9.595, 7.08], [4.232, 6.862, 0.868], [7.05, 10.97, 0.258], [8.0, 12.23, 10.256], [0.147, 7.224, 4.349], [8.449, 11.355, 7.762]], "Si": [[6.872, 0.234, 11.562], [11.747, 4.928, 11.255], [0.046, 10.653, 4.364], [7.902, 9.473, 11.996], [7.83, 5.969, 1.584], [10.02, 10.433, 4.681], [9.66, 0.48, 10.721], [2.639, 10.654, 6.35], [6.906, 8.296, 7.625], [7.307, 6.297, 11.431], [9.566, 1.925, 0.327], [3.988, 9.374, 3.216], [7.31, 0.187, 6.921], [9.72, 6.338, 10.912], [7.969, 10.729, 9.332], [3.105, 6.648, 2.262], [4.298, 8.232, 6.16], [0.99, 9.948, 9.61], [0.559, 4.91, 7.152], [10.565, 10.595, 11.314], [1.675, 8.07, 4.666], [10.884, 4.391, 3.271], [1.015, 0.182, 9.466], [10.27, 8.352, 9.886], [2.807, 0.016, 7.995], [2.926, 4.065, 1.03], [3.381, 9.893, 10.342], [4.594, 0.44, 10.542], [6.172, 10.867, 1.793], [2.072, 3.882, 5.59], [8.147, 8.762, 2.758], [5.813, 6.932, 3.866], [12.052, 5.629, 4.944], [8.384, 1.767, 2.344], [8.83, 11.637, 3.051], [2.579, 1.652, 10.535], [11.432, 1.642, 9.609], [3.63, 5.583, 5.372], [3.278, 10.421, 0.521], [3.5, 0.544, 0.536], [5.555, 8.003, 1.017], [1.75, 2.161, 0.393], [4.126, 0.211, 5.892], [8.474, 4.265, 3.244], [5.469, 6.042, 9.866], [7.164, 2.349, 0.378], [1.769, 6.949, 7.449], [5.6, 5.677, 6.962], [0.31, 8.15, 0.049], [12.15, 5.479, 1.522], [5.088, 10.554, 7.913], [11.705, 2.552, 11.848], [0.501, 8.965, 7.339], [10.349, 10.414, 1.496], [6.473, 9.96, 4.992], [3.893, 5.714, 11.765], [0.4, 3.669, 9.263], [9.09, 10.126, 6.737], [1.526, 6.214, 11.787], [1.433, 9.341, 1.686], [3.422, 2.197, 4.485], [7.469, 5.707, 5.171], [5.475, 8.486, 10.157], [11.355, 8.103, 3.138], [10.465, 8.401, 7.481], [9.706, 7.234, 0.829], [4.364, 3.941, 2.952], [8.929, 7.681, 5.538]]}}, "run_times": ["melt and quenches on learned NEPs in LAMMPS, and an anneal on PET-MAD-S 1.6, 6 runs (105 to 108 atoms): 7,854 to 8,297 s each on 4 vCPUs (AMD EPYC).", "r²SCAN+rVV10 relaxation in VASP, 6 runs (105 to 108 atoms): 601 to 1,022 s each on 16 vCPUs (AMD EPYC).", "r²SCAN response to a field in VASP, 2 runs (106 atoms): 2,432 to 3,316 s each on 16 vCPUs (AMD EPYC).", "r²SCAN response to a field in VASP (again, by damped steps, as the Born charges had missed their sum rule) (106 atoms): 9,460 s on 16 vCPUs (AMD EPYC).", "r²SCAN+rVV10 force constants in VASP, 2 runs (106 atoms): 659 to 1,065 s each on 16 vCPUs (AMD EPYC).", "r²SCAN+rVV10 elastic constants in VASP, 6 runs (105 to 108 atoms): 1,157 to 2,055 s each on 16 vCPUs (AMD EPYC).", "HSE06 levels in VASP, 4 runs (106 to 108 atoms): 121 to 1,079 s each on 16 vCPUs (AMD EPYC).", "r²SCAN optical spectrum in VASP, 4 runs (106 to 108 atoms): 512 to 825 s each on 16 vCPUs (AMD EPYC).", "r²SCAN response to a field in VASP, with no result, 2 runs: 95 to 96 s each on 16 vCPUs (AMD EPYC)."]}